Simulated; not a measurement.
{"formula": "YNiP", "space_group": "P6_3/mmc", "property": "phonon-limited electrical resistivity", "method": {"name": "Harmonic phonons and their coupling to the electrons by linear response in r²SCAN, without spin–orbit coupling, and then the Boltzmann equation, whose result our own script scales to the converged plasma energy", "program": "dft", "known_error": "In our tests it gave 0.35 to 1.6 times the measured resistivities of 37 compounds, and typically 0.85 times."}, "notes": ["The mesh of phonons stands for a supercell 12 Å wide. The electrons' smearing of 0.4 eV, with which the phonons were calculated, can hide a weak charge-density wave. For the sums over the Fermi surface, the phonons and their coupling were interpolated onto a much denser mesh.", "The resistivity that is given without an axis is the inverse of the conductivity's mean over directions, the mean free path is a mean too, and the plasma energy a root mean square.", "In our tests on 20 superconductors, λ in r²SCAN was typically 1.5 times the value inferred from experiment."], "caution": "Some of these results are doubtful; see the notes after them.", "structure": {"cell": {"a": 3.87, "c": 15.585}, "sites": [["Y", "2a", 0, 0, 0], ["Y", "2b", 0, 0, 0.25], ["Ni", "4f", "1/3", "2/3", 0.128], ["P", "4f", "1/3", "2/3", 0.6231]], "relaxed_in": "r²SCAN", "starting_structure": "a calculated one from the Materials Project"}, "values": {"resistivity_300K_microohm_cm": 28, "resistivity_by_axis_300K_microohm_cm": {"a": 24, "c": 40}, "resistivity_rise_300K_percent_per_K": 0.38, "resistivity_77K_microohm_cm": 3.5, "resistivity_of_8nm_wire_along_best_of_three_axes_300K_microohm_cm": 39, "current_weighted_mean_free_path_300K_nm": 6.3, "drude_lifetime_300K_fs": 13, "electronic_thermal_conductivity_by_wiedemann_franz_300K_W_per_m_K": 27, "plasma_energy_eV": 3.7, "plasma_energy_by_axis_eV": {"a": 3.9, "c": 3.0}, "root_mean_square_fermi_speed_1e6_m_per_s": 0.42, "states_of_both_spins_at_fermi_level_per_eV_per_atom": 0.49, "electron_phonon_coupling_lambda": 0.32, "transport_electron_phonon_coupling": 0.34, "phonon_energy_below_which_half_of_the_transport_coupling_lies_meV": 19, "phonon_energy_below_which_half_of_the_resistivity_at_77K_lies_meV": 17}, "ground_state": {"method": "r²SCAN", "program": "dft", "energy_above_hull_meV_per_atom": 0, "magnetic_order": "none"}, "notes_on_the_results": {"notes": ["In μΩ cm, the resistivity is 1207 times the transport coupling, λ_tr, over the square of the plasma energy in eV, times 0.93 for how fully 300 K excites the phonons, and times 0.97 for the rest: the current favours the states that scatter least, and the bands change within kT of the Fermi level. The rise with temperature and the value at 77 K are by Ziman's formula, which at 77 K lay 10 to 80% above the full Boltzmann equation in our tests.", "The wire is a square one along a, the best of three directions at right angles, whose walls scatter every electron diffusely. Wires in other directions may differ: in our two tests on cubic metals, they gave up to 7% more in NiAl, and about twice as much in ReO₃.", "The mean free path isn't scaled to the converged plasma energy, and its convergence with the mesh for the Fermi surface wasn't checked. With an eighth of the points on the mesh for the Fermi surface, the resistivity comes out within 1%, and the wire's differs by under 1%. The full mesh's density of states is within 3% of the converged one. The phonons' own mesh wasn't refined. The phonons were calculated directly at none of the wavevectors that would double the primitive cell, so an instability there could be missed."]}, "run_times": {"this_property": ["r²SCAN single point, 2 runs (12 atoms): 7 s (72 k-points) and 26 s (676 k-points) on 4 vCPUs (Intel Xeon).", "r²SCAN relaxation (12 atoms, 300 k-points, 3 steps): 8 s on 16 vCPUs (AMD EPYC).", "r²SCAN DFPT electron–phonon coupling with its ground state, Boltzmann resistivity and Eliashberg equations (12 atoms, 243 k-points, 9-point q-mesh, 4,608-point fine k- and q-mesh): 33 min on 60 vCPUs (Intel Xeon).", "Together these used 33 vCPU-hours."]}}